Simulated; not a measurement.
{"formula": "Y2RhAu", "space_group": "Amm2", "property": "orbital make-up of the electronic states", "method": {"name": "r²SCAN, with Löwdin's projections of the states", "program": "our DFT code", "known_error": "In our tests on 61 crystals, our DFT code and VASP agreed within 0.05 eV on a centre and 1 point on a share nine times in ten, but another choice of orbitals often changes a share by 10 to 60% of itself, and typically moves a centre by 0.1 eV, or by 0.3 for an early metal's d and 0.7 for a metal's p."}, "notes": ["Our DFT code projects the states on free atoms' orbitals, made orthogonal by Löwdin's method, and our own script averages over energy, so counts and shares are approximate.", "A shell's centre is the mean energy of the middle 80% of its filled states, over all its element's atoms, and its marks are the means around their 10% and 90% points. Its count includes its share of the bonds, so a formally empty shell has one too.", "Energies are from the Fermi level, and states are counted down to −12 eV, or −17 for Y 4d. A shell may have gaps between its marks, so its centre is a mean and needn't be a level. Weight in a distant band can pull a mark far out, and the centre too.", "Densities of states are of both spins, and are converged to about 5%, except beside narrow peaks and in dips. Those at the Fermi level are averaged over about 0.1 eV, so beside a steep edge they take in its tail.", "The rest of the states lies in shells that aren't named, such as most elements' outer s, or in no orbital, as between the atoms. Most metals' empty p shells aren't projected on, so their neighbours' counts and shares take in part of that weight.", "The d shell of Y is wide enough to take in part of the neighbours' states, so its weight in the filled states and at the Fermi level can be too high.", "These states are calculated without spin–orbit coupling, which would split Au 5d."], "structure": {"cell": {"a": 4.508, "b": 3.786, "c": 10.51}, "sites": [["Y", "2a", 0, 0, 0], ["Y", "2b", 0.5, 0, 0.2794], ["Rh", "2a", 0, 0, 0.7325], ["Au", "2b", 0.5, 0, 0.5603]], "relaxed_in": "r²SCAN", "starting_structure": "a calculated one from the Alexandria database"}, "values": {"filled_shells": {"Y 4d": {"electrons_per_atom": 2.0, "centre_eV": -2.27, "lower_mark_eV": -5.5, "upper_mark_eV": -0.3}, "Rh 4d": {"electrons_per_atom": 8.5, "centre_eV": -2.07, "lower_mark_eV": -3.2, "upper_mark_eV": -1.3}, "Au 5d": {"electrons_per_atom": 9.5, "centre_eV": -5.41, "lower_mark_eV": -5.7, "upper_mark_eV": -4.5}}, "states_at_the_fermi_level_per_eV_per_atom": 0.61, "mean_states_per_eV_per_atom_in_ranges_from_the_fermi_level": {"−1.5 to 0 eV": 0.55, "−0.3 to 0 eV": 0.68, "0 to 0.3 eV": 0.61, "0 to 1.5 eV": 0.74}, "shares_at_the_fermi_level_percent": {"Y 4d": 61, "Rh 4d": 11, "Au 5d": 2, "the rest": 26}, "states_at_the_fermi_level_per_eV_per_atom_of_its_element": {"Y 4d": 0.75, "Rh 4d": 0.26, "Au 5d": 0.054}}, "ground_state": {"method": "r²SCAN", "program": "our DFT code", "energy_above_hull_meV_per_atom": 22, "magnetic_order": "none"}, "notes_on_the_results": {"notes": ["Within 1.5 eV of the Fermi level the density of states, per eV and atom and averaged over about 0.1 eV, is highest (1.12) at the lower end of that range. Within 1.5 eV of the Fermi level it is lowest (0.33) at −0.85 eV."]}, "run_times": {"this_property": ["Our DFT code, r²SCAN single point with density of states (4 atoms, 800 k-points, 4,860-point k-mesh for the density of states): 24 s on 16 vCPUs (AMD EPYC)."]}}